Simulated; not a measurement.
{"film": "amorphous Ga–Zn oxide (Ga:Zn = 5:1)", "defect": "two H in an oxygen vacancy", "method": "Plane-wave PAW DFT in VASP 6.6.1, with the potentials In_d, Ga_d_GW, Zn, O and H, at 450 eV, in a periodic amorphous cell of about 72 metal atoms, made self-consistent at the one k-point (¼, ¼, ¼). Each run begins with a rough one in PBEsol, which in a charged cell gives a BRMIX warning, as it starts from neutral atoms. Every run is a single point at a structure that r²SCAN relaxed in our DFT code, in a cell that a learned potential had quenched. A defect's structure is a minimum from a search about one site. It needn't be the lowest there, nor its charge the stable one. The cell has one defect for about 100 O, and a uniform background cancels any charge. Its O are matched to the perfect film's by the least movement, which also names any vacant site, and a distance from the defect is from the nearest of that site and its H. r²SCAN and LAK are meta-GGAs, and HSE06 is a screened hybrid. A shift is a core electron's binding energy, as XPS sees it, less its element's mean in the perfect cell. An initial-state shift has no hole, and is that of the depth of r²SCAN's 1s level, for the metals too. A shift with the hole comes from the cost in total energy of taking an electron from one atom's O 1s, In 3d, Ga 2p or Zn 2p shell and out of the cell, while the valence electrons relax, without spin, and the atoms and the other core electrons are held. That cost less the 1s level's depth is set against its mean over eight O, or two atoms of that metal, drawn at random from the perfect cell, and the difference is added to the initial-state shift. A defect's cell is aligned with the perfect one on the levels of the half of the atoms that lie furthest from the defect. The atoms described are any hydroxyl's O, the nearest metal to any H on metal and, where electrons are trapped, the nearby metal or pair of metals whose spheres gain most s electrons in r²SCAN. Beside an H, those must also match the metals that hold the electrons in our DFT code. If that leaves no O or no metal, the most changed one is added, which is that within 4 Å whose 1s level the defect moves most, up or down. In, Ga and Zn count as bonded to O within 2.65, 2.35 and 2.5 Å, and to H within 2.45, 2.2 and 2.25, and H to O within 1.3.", "film's_making": "The film is modelled by 8 cubic, periodic and stoichiometric cells of 174 atoms, with no surface and no hydrogen of their own. A learned potential cooled each from a melt, at 10 K/ps from 1,900 to 700 K, at no pressure. r²SCAN relaxed the cells to zero pressure, though a cube keeps a shear stress of about 1 GPa, and aged them: it put a vacancy (neutral, and +2) or a proton at each O, or a hydride beside each metal atom, relaxed, undid that and relaxed again, and kept any form that was over 0.04 eV lower with no O–O or metal–metal bond. A wider search can still find lower ones. A sputtered or ALD film isn't made so, and its structure may differ.", "known_errors": "An initial-state shift can have the wrong sign beside a defect: in our first 450 or so defects, r²SCAN's hole added 0.4 to 1.0 eV at a hydroxyl, and took 0.3 to 1.0 eV from a metal with trapped electrons, 0.2 ± 0.1 from a hydride's metal and 0.1 ± 0.2 from an O beside a vacancy. Beside a charged defect that was alone, with no free carriers, the shifts would be roughly 0.2 eV higher for each positive charge and lower for each negative one, which can be 100% of them, and that isn't added. The few drawn atoms leave the zero of the shifts with a hole unsure by about 0.04 eV, or 8% of a shift of 0.5 eV. In five defects' cells, a cutoff of 600 eV or four k-points moved r²SCAN's shifts by at most 0.01 eV, or 2% of their mean size. Between gases, such shifts were within about 5% of those of PySCF with all electrons, though each metal had only two or three gases. No larger cell was tried, and no second code has repeated a film.", "lab_check": "Against hydroxyls' measured O 1s shifts in eight crystalline hydroxides and oxyhydroxides, r²SCAN's were 14% (0.16 eV) off on average, mostly too small, which passes our bar of 25%. LAK's and HSE06's were 12% off. In amorphous InGaZnO₄, ZnGa₂O₄ and ZnAl₂O₄, seven separations of O 1s from a metal's line, less the same in that metal's own oxide, were 92% (0.23 eV) off in r²SCAN, which misses that bar, though the sources themselves scatter by 0.1 to 0.3 eV. The shifts of metal–metal bonds in GaSe and InSe had the right sign and were 33% too small, but are too few for a test. No shift at a vacancy or a hydride was checked.", "series": "XPS shifts: pairs of H in oxygen vacancies in amorphous Ga–Zn oxide (Ga:Zn = 5:1)", "cell": {"name": "cell 7, site 93", "atoms_with_no_defect": "Ga60 Zn12 O102", "side_Å": 12.86, "film's_density_g/cm³": 5.2}, "charge": "0", "hydrogen_is": "two H on metals", "metals_about_the_vacant_site_in_the_perfect_film": "Ga3", "atoms_within_4_Å_of_the_defect_or_described_below,_by_their_numbers_in_this_cell,_xyz_in_Å": "the vacant site: -0.85 0.34 0.64; H 173: 0.00 0.00 0.00; H 174: -1.68 -0.51 2.66; Ga 11: 0.97 -0.05 1.26; Ga 55: -2.44 0.04 3.99; O 129: -2.51 0.44 0.43; Ga 46: -1.57 1.59 1.61; Ga 8: -1.44 -0.57 -0.87; O 143: 0.28 1.44 2.01; O 113: -0.54 -2.17 -0.57; O 100: -1.10 0.80 -2.08; O 128: -1.96 1.86 3.38; Ga 44: 0.63 1.36 -2.00; O 120: -3.91 -1.16 3.79; O 91: 2.65 0.12 0.54; O 119: 0.85 -1.51 2.33; O 84: 1.67 -0.18 -2.17; O 148: -1.52 -0.83 5.39; O 141: 1.16 2.51 -0.67; O 112: -2.03 -3.32 2.09; Ga 18: -3.32 -2.85 3.25; Zn 69: -0.39 -2.77 1.30; O 82: -1.13 3.27 0.95; Ga 38: 2.94 -0.90 -1.08; Ga 21: 0.76 3.19 1.21; Ga 59: -4.32 0.36 0.09; O 123: -2.83 -1.06 -2.00; O 132: -3.43 1.13 5.35; O 73: -5.26 0.11 1.74; Ga 1: -0.49 2.70 4.20; Ga 15: -1.85 -2.56 5.87; Ga 6: -0.20 -3.42 -1.91; O 145: 2.93 -2.60 -0.41; O 130: -2.73 -3.71 4.76", "about_this_form": ["The film doesn't go back once this defect is undone, so its changes include a lasting rearrangement."], "atoms": [{"line": "O 1s of atom 129", "is": "the most changed O within 4 Å", "neighbours_(and_how_many_O_each_metal_has)": "Ga at 1.84 Å (4 O), Ga at 1.89 Å (4 O), Ga at 1.96 Å (4 O)", "from_the_defect_Å": 1.68, "in_the_perfect_film": "Ga at 1.78 Å (4 O), Ga at 1.87 Å (5 O), Ga at 2.09 Å (6 O)", "moved_from_there_Å": 1.6, "initial-state_shift_in_r²SCAN_eV": 1.12, "of_which_the_change_from_the_perfect_film_eV": 1.74, "shift_with_the_hole_eV": {"r²SCAN": 1.02, "LAK": 1.05, "HSE06": 1.08}}, {"line": "Ga 2p of atom 11", "is": "the nearest metal to an H on metal", "neighbours": "O at 1.81, 1.82 and 1.84 Å; H at 1.59 Å; nearest metal Ga at 3.04 Å", "from_the_defect_Å": 1.59, "in_the_perfect_film": "O at 1.79, 1.82, 1.85 and 1.87 Å; nearest metal Ga at 3.04 Å", "moved_from_there_Å": 0.47, "initial-state_shift_in_r²SCAN_eV": 0.33, "of_which_the_change_from_the_perfect_film_eV": 0.23, "shift_with_the_hole_eV": {"r²SCAN": 0.19, "LAK": 0.14, "HSE06": 0.19}}, {"line": "Ga 2p of atom 55", "is": "the nearest metal to an H on metal", "neighbours": "O at 1.89, 1.90, 1.97 and 2.01 Å; H at 1.62 Å; nearest metal Ga at 2.97 Å", "from_the_defect_Å": 1.62, "in_the_perfect_film": "O at 1.77, 1.82, 1.86 and 1.88 Å; nearest metal Ga at 3.09 Å", "moved_from_there_Å": 0.21, "initial-state_shift_in_r²SCAN_eV": -0.22, "of_which_the_change_from_the_perfect_film_eV": -0.08, "shift_with_the_hole_eV": {"r²SCAN": -0.32, "LAK": -0.34, "HSE06": -0.34}}], "other_atoms_within_4_Å": {"columns": "the atom (and its neighbours), its distance from the defect in Å, its initial-state shift in r²SCAN, and the change in that from the perfect film, in eV", "rows": ["Ga 46 (4 O) 1.74 0.50 0.68", "Ga 8 (4 O and 1 H, was 4 O) 1.78 0.24 0.11", "O 143 (Ga3) 2.09 0.01 0.53", "O 113 (Ga2Zn) 2.31 0.18 -0.27", "O 100 (Ga3) 2.48 -0.21 -0.55", "O 128 (Ga3) 2.49 0.02 -0.26", "Ga 44 (4 O) 2.50 -0.07 -0.30", "O 120 (Ga3, was Ga2) 2.58 -0.21 0.38", "O 91 (Ga3) 2.71 0.62 -0.12", "O 119 (Ga2Zn) 2.74 0.44 -0.10", "O 84 (Ga2Zn) 2.75 0.05 -0.01", "O 148 (Ga2Zn) 2.76 -0.14 -0.41", "O 141 (Ga2Zn) 2.85 -0.39 -0.07", "O 112 (GaZn2) 2.89 -0.57 -0.14", "Ga 18 (4 O) 2.92 -0.12 0.12", "Zn 69 (4 O) 2.94 0.02 -0.13", "O 82 (Ga3) 2.96 -0.13 -0.07", "Ga 38 (4 O) 3.26 0.37 0.00", "Ga 21 (6 O) 3.33 -0.33 0.01", "Ga 59 (4 O, was 5 O) 3.51 0.77 0.90", "O 123 (Ga3) 3.59 -0.14 -0.41", "O 132 (Ga3) 3.60 0.21 -0.51", "O 73 (Ga3) 3.75 0.49 0.64", "Ga 1 (4 O, was 5 O) 3.76 0.19 0.06", "Ga 15 (4 O) 3.81 -0.07 -0.18", "Ga 6 (4 O) 3.92 -0.16 -0.14", "O 145 (Ga3) 3.94 0.21 -0.14", "O 130 (Ga2Zn) 3.97 0.02 -0.14"]}, "initial-state_shifts_in_r²SCAN_of_the_cell's_101_O": {"mean_change_from_the_perfect_film_of_the_18_within_4_Å_eV": 0.0, "greatest_eV": {"here": 1.12, "at_the_same_sites_in_the_perfect_film": 0.88}, "number_over_+0.8_eV": {"here": 1, "at_the_same_sites_in_the_perfect_film": 3}}, "mean_seconds_for_one_hole_on_16_vCPUs,_with_the_last_two_starting_from_r²SCAN's_orbitals": {"the start in PBEsol": 245, "r²SCAN": 287, "LAK": 297, "HSE06": 2562}, "run_times": ["r²SCAN ground state, with core levels and field gradients, in VASP, 2 runs (174 to 175 atoms): 695 to 826 s each on 16 vCPUs (AMD EPYC, Intel Xeon).", "single points with a core hole in r²SCAN, then LAK, then HSE06, in VASP, 3 runs (175 atoms): 2,688 to 4,224 s each on 16 vCPUs (AMD EPYC, Intel Xeon).", "LAK ground state, with core levels and field gradients, in VASP (175 atoms): 670 s on 16 vCPUs (AMD EPYC).", "HSE06 ground state, with core levels and field gradients, in VASP (175 atoms): 4,699 s on 16 vCPUs (AMD EPYC)."]}